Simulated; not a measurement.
{"formula": "RaSr2O3", "space_group": "P-3m1", "property": "electric field gradients and quadrupole couplings", "method": {"name": "r²SCAN", "program": "dft", "known_error": "In our tests on 74 crystals, 83 quadrupole couplings of various elements lay typically 10% from the measured ones, and within 25% four times in five, though small ones can be far off."}, "notes": ["The gradients are for atoms at rest. Vzz is the tensor's principal value of largest size. A coupling is the size of eQVzz/h, for the isotope's tabulated quadrupole moment Q (Stone, IAEA, INDC(NDS)-0833, 2021). A site's number counts its element's sites in the structure's order.", "We haven't compared a gradient at Ra with measurement, so the known error doesn't cover it.", "The values leave out spin–orbit coupling.", "The remaining notes are on the crystal's structure and ground state.", "Nearly all the compounds of Ra from which the hull is built are copies of like elements' compounds, so a missing competing phase is likelier than usual.", "The gap in r²SCAN is typically 20 to 30% too narrow, by our tests."], "values": {"sites": {"Ra": {"Vzz_1e21_V_per_m2": -34.0, "asymmetry": 0.0}, "Sr": {"Vzz_1e21_V_per_m2": 2.62, "asymmetry": 0.0, "isotope": "87Sr", "quadrupole_coupling_size_MHz": 19.3, "highest_NQR_line_MHz": 3.22}, "O1": {"Vzz_1e21_V_per_m2": -0.39, "asymmetry": 0.0, "Vzz_axis": "along c", "isotope": "17O", "quadrupole_coupling_size_MHz": 0.243, "highest_NQR_line_MHz": 0.073}, "O2": {"Vzz_1e21_V_per_m2": 0.065, "asymmetry": 0.0, "Vzz_axis": "along c", "isotope": "17O", "quadrupole_coupling_size_MHz": 0.04, "highest_NQR_line_MHz": 0.012}}}, "structure": {"cell": {"a": 3.769, "c": 9.33}, "sites": [["Ra", "1a", 0, 0, 0], ["Sr", "2d", "1/3", "2/3", 0.3438], ["O", "1b", 0, 0, 0.5], ["O", "2d", "1/3", "2/3", 0.8121]], "relaxed_in": "r²SCAN", "starting_structure": "a guess, made by putting other elements into another crystal's structure, with its cell estimated from like compounds, by learned potentials and a fit to DFT's volumes"}, "ground_state": {"method": "r²SCAN", "program": "dft", "energy_above_hull_meV_per_atom": 43, "magnetic_order": "none"}, "notes_on_the_results": {"notes": ["By Löwdin's projections, O1's p orbital along the axis of Vzz holds 1.67 electrons, and the two across it 1.67 each on average; O2's p orbital along the axis of Vzz holds 1.67 electrons, and the two across it 1.67 each on average. These counts move charge from anions to cations, so they compare only between sites with like neighbours, and to about 0.03 electron. In our tests an imbalance of under 0.2 electron followed the gradient poorly."]}, "run_times": {"this_property": ["r²SCAN single point with electric field gradients (6 atoms, 400 k-points): 9 s on 4 vCPUs (Intel Xeon).", "r²SCAN single point (6 atoms, 400 k-points): 15 s on 4 vCPUs (Intel Xeon).", "Together these used 96 vCPU-seconds."]}}